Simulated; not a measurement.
{"formula": "NaNi4(PO4)3", "space_group": "Pnnm", "property": "refractive index and optical absorption", "method": {"name": "r²SCAN+U by independent particles, moved to HSE06's gap, without excitons, local fields, phonons or spin–orbit coupling", "program": "dft", "known_error": "We have no test on magnets, and in our tests on 54 other crystals with direct gaps over 1.2 eV, it missed the refractive index measured below the gap by 3% on average."}, "notes": ["In a magnet one shift for all transitions is crude, and those within an ion's own shell, which colour many such crystals, are missing.", "The onsets share the error of HSE06's gap. In our tests on 44 magnetic insulators of 3d metals, HSE06 missed the measured gap, mostly an edge of absorption, by 0.7 eV on average, and was usually too wide.", "The remaining notes are on the crystal's structure and ground state.", "In our tests on oxides of divalent Mn or Ni, the gap in r²SCAN with a U was mostly too narrow, by up to 1.8 eV.", "r²SCAN+U can choose the wrong magnetic order, or give one to a crystal that really has none."], "values": {"refractive_index_at_long_wavelengths": 1.7, "electronic_permittivity": 2.88, "refractive_index_at_589_nm": 1.72, "refractive_index_at_589_nm_by_polarisation": {"along a": 1.73, "along b": 1.71, "along c": 1.72}, "birefringence_at_long_wavelengths": 0.017, "birefringence_at_589_nm": 0.018, "abbe_number": 48, "onset_of_direct_absorption_at_1_per_μm_eV": 4.88, "onset_above_band_gap_eV": 0.44, "onset_of_direct_absorption_at_10_per_μm_eV": 5.4, "direct_absorption_at_589_nm_per_μm": 0, "efficiency_of_an_ideal_solar_cell_0.5_μm_thick_by_direct_absorption_percent": 0.0}, "structure": {"cell": {"a": 9.477, "b": 16.073, "c": 6.113}, "sites": [["Na", "4g", 0.2214, 0.033, 0], ["Ni", "4g", 0.0385, 0.5922, 0], ["Ni", "4g", 0.4917, 0.6421, 0], ["Ni", "8h", 0.2467, 0.2971, 0.2511], ["P", "4g", 0.0432, 0.219, 0], ["P", "4g", 0.2925, 0.4651, 0], ["P", "4g", 0.4522, 0.1607, 0], ["O", "4g", 0.1039, 0.3109, 0], ["O", "4g", 0.1186, 0.7753, 0], ["O", "4g", 0.1323, 0.4793, 0], ["O", "4g", 0.3627, 0.5484, 0], ["O", "4g", 0.3851, 0.8287, 0], ["O", "4g", 0.3828, 0.2518, 0], ["O", "8h", 0.0985, 0.6141, 0.3], ["O", "8h", 0.1046, 0.1816, 0.2095], ["O", "8h", 0.1618, 0.9116, 0.2982]], "relaxed_in": "r²SCAN+U (U = 2.4 eV on Ni)", "starting_structure": "a calculated one from the Materials Project"}, "ground_state": {"method": "r²SCAN+U", "program": "dft", "energy_above_hull_meV_per_atom": 20, "magnetic_order": "ferrimagnetic"}, "notes_on_the_results": {"notes": ["Every transition is moved up by 1.10 eV, which makes the least direct gap 4.79 eV, as in HSE06. The band gap in HSE06 is 4.44 eV, and without a phonon or the flip of a spin nothing is absorbed between the two.", "The transition across r²SCAN+U's least direct gap, at Γ, is forbidden or nearly so: its Kane energy 2|p|²/m is under 0.01 eV. The first transition at that point whose mean Kane energy is 1 eV or more lies 0.77 eV higher.", "Some polarisation reaches 1 per μm at 4.86 eV, and at 4.98 eV all of them do, a spread of 0.12 eV. By axis, it is first reached at 4.87 eV along a, 4.86 eV along b and 4.95 eV along c.", "Up to 12 eV, the mean ε₂, smoothed by 0.1 eV, has a peak of 1.2 at 5.8 eV."]}, "run_times": {"this_property": ["HSE06 single point with band energies (80 atoms, 6 k-points, bands at 2 k-points, spin-polarised): 1.8 min on 32 vCPUs (Intel Xeon).", "r²SCAN+U single point with independent-particle optics (80 atoms, 48 k-points, 24-point k-mesh for the optics, 636 bands, k·p interpolation between the k-points, spin-polarised): 11 min on 16 vCPUs (Intel Xeon).", "r²SCAN+U single point with independent-particle optics (80 atoms, 48 k-points, 1 k-point for the optics, 207 empty bands, spin-polarised): 7.7 min on 16 vCPUs (Intel Xeon).", "Together these used 5.8 vCPU-hours."]}}